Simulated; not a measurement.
{"formula": "K2ReH9", "space_group": "P-62m", "property": "relaxed structure and ground state", "method": {"name": "rVV10", "program": "VASP 6.6.1", "in_general": "The crystal is relaxed with density functional theory in VASP, a plane-wave PAW code, using rVV10, a nonlocal van der Waals functional, with spin. DFT starts from a learned potential's guess (PET-MAD or PET-OMat) where that lies near the starting structure, and from the starting structure too where the guess goes far. A few collinear magnetic orders are tried wherever a moment survives, and the relaxation keeps the starting symmetry unless such an order lowers it. All this is at 0 K, for perfectly ordered crystals, without zero-point energy, spin–orbit coupling or a Hubbard U. VASP gives the energies, forces and stresses, and our own optimiser moves the atoms and the cell, with the stress corrected for the finite cutoff."}, "values": {"volume_Å3_per_atom": 11.75, "density_g_per_cm3": 3.22, "formation_energy_eV_per_atom": -0.285, "band_gap_eV": 4.96, "least_direct_gap_eV": 5.07, "magnetic_order": "none"}, "structure": {"cell": {"a": 9.449, "c": 5.47}, "sites": [["K", "3f", 0.4088, 0, 0], ["K", "3g", 0.7377, 0, 0.5], ["Re", "1a", 0, 0, 0], ["Re", "2d", "1/3", "2/3", 0.5], ["H", "3f", 0.8202, 0, 0], ["H", "6i", 0.13, 0, 0.2199], ["H", "6k", 0.1397, 0.5061, 0.5], ["H", "12l", 0.2199, 0.6906, 0.2731]], "relaxed_in": "rVV10", "starting_structure": "a measured one from the Crystallography Open Database", "before_relaxation": {"space_group": "P-62m", "cell": {"a": 9.599, "c": 5.549}, "sites": [["K", "3f", 0.4124, 0, 0], ["K", "3g", 0.7373, 0, 0.5], ["Re", "1a", 0, 0, 0], ["Re", "2d", "1/3", "2/3", 0.5], ["H", "3f", 0.825, 0, 0], ["H", "6i", 0.1288, 0, 0.2077], ["H", "6k", 0.1442, 0.5127, 0.5], ["H", "12l", 0.2238, 0.6916, 0.2805]]}}, "measured": ["Measured at an unlisted temperature: a = 9.599 Å and c = 5.549 Å (Bronger et al., Zeitschrift für anorganische und allgemeine Chemie 625, 1143, 1999; COD 1520899). The relaxed volume is 4.5% smaller. In the measured cell, the relaxed fractional coordinates put every atom within 0.07 Å of its measured place."], "notes_on_the_results": {"notes": ["Relaxed K₂ReH₉: space group P-62m, 36 atoms in the primitive cell, 11.75 Å³ per atom, 3.22 g/cm³", "Neighbours: K1 has 14 H at 2.85 to 2.98 Å. K2 has 14 H at 2.64 to 3.07 Å. Re1 and Re2 have 9 H at 1.70 to 1.73 Å [ReH₉ tricapped trigonal prism]. H1 has 1 Re at 1.70 Å and 2 K at 2.84 Å. H2 and H4 have 1 Re at 1.72 to 1.73 Å and 3 K at 2.64 to 2.96 Å. H3 has 1 Re at 1.70 Å and 4 K (2 at 2.98, 1 at 3.05 and 1 at 3.07 Å). The shortest K–Re distance is 3.53 Å.", "Formation energy: −0.285 eV per atom, from bcc K (space group Im-3m), hcp Re (space group P6_3/mmc) and H₂ molecules.", "Magnetism: no moments survive from a start with parallel spins.", "Band gap (rVV10): 4.96 eV, indirect, from L to K. The least direct gap is 5.07 eV, at H."]}, "run_times": {"this_calculation": ["The learned potential PET-MAD, first guess at the structure, which DFT may not use (36 atoms): 11 s on 4 vCPUs (AMD EPYC).", "VASP, rVV10 single point, 2 runs (36 atoms): 1.7 min (16 k-points, spin-polarised, light settings) and 1.8 min (96 k-points) on 32 vCPUs (AMD EPYC).", "The learned potential PET-OMat, finite-difference Hessian to precondition DFT's relaxation (36 atoms): 10 s on 4 vCPUs (AMD EPYC).", "VASP, rVV10 relaxation (36 atoms, 16 k-points, 4 steps): 5.9 min on 32 vCPUs (AMD EPYC).", "VASP, rVV10 single point with band energies (36 atoms, 45 k-points, bands at 80 k-points): 4.5 min on 32 vCPUs (AMD EPYC).", "Together these used 7.4 vCPU-hours."]}}